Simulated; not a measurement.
{"formula": "Mg2IrIn", "space_group": "I-4m2", "property": "orbital make-up of the electronic states", "method": {"name": "r²SCAN, with Löwdin's projections of the states", "program": "our DFT code", "known_error": "In our tests on 61 crystals, our DFT code and VASP agreed within 0.05 eV on a centre and 1 point on a share nine times in ten, but another choice of orbitals often changes a share by 10 to 60% of itself, and typically moves a centre by 0.1 eV, or by 0.3 for an early metal's d and 0.7 for a metal's p."}, "notes": ["Our DFT code projects the states on free atoms' orbitals, made orthogonal by Löwdin's method, and our own script averages over energy, so counts and shares are approximate.", "A shell's centre is the mean energy of the middle 80% of its filled states, over all its element's atoms, and its marks are the means around their 10% and 90% points. Its count includes its share of the bonds, so a formally empty shell has one too.", "Energies are from the Fermi level, and states are counted down to −12 eV, or −17 for In 5s and In 5p. A shell may have gaps between its marks, so its centre is a mean and needn't be a level. Weight in a distant band can pull a mark far out, and the centre too.", "Densities of states are of both spins, and are converged to about 5%, except beside narrow peaks and in dips. Those at the Fermi level are averaged over about 0.1 eV, so beside a steep edge they take in its tail.", "The rest of the states lies in shells that aren't named, such as most elements' outer s, or in no orbital, as between the atoms. Most metals' empty p shells aren't projected on, so their neighbours' counts and shares take in part of that weight.", "These states are calculated without spin–orbit coupling, which would split In 5p and Ir 5d."], "caution": "The crystal's structure or ground state is in some doubt; see the notes after the results.", "values": {"filled_shells": {"Ir 5d": {"electrons_per_atom": 8.5, "centre_eV": -2.27, "lower_mark_eV": -3.8, "upper_mark_eV": -1.0}, "In 5s": {"electrons_per_atom": 1.4, "centre_eV": -6.52, "lower_mark_eV": -8.6, "upper_mark_eV": -2.6}, "In 5p": {"electrons_per_atom": 3.1, "centre_eV": -3.29, "lower_mark_eV": -6.1, "upper_mark_eV": -0.6}}, "states_at_the_fermi_level_per_eV_per_atom": 0.34, "mean_states_per_eV_per_atom_in_ranges_from_the_fermi_level": {"−1.5 to 0 eV": 0.49, "−0.3 to 0 eV": 0.39, "0 to 0.3 eV": 0.3, "0 to 1.5 eV": 0.24}, "shares_at_the_fermi_level_percent": {"Ir 5d": 39, "In 5p": 33, "In 5s": 4, "the rest": 24}, "states_at_the_fermi_level_per_eV_per_atom_of_its_element": {"Ir 5d": 0.52, "In 5s": 0.056, "In 5p": 0.45}}, "structure": {"cell": {"a": 4.11, "c": 8.219}, "sites": [["Mg", "2a", 0, 0, 0], ["Mg", "2c", 0, 0.5, 0.25], ["Ir", "2b", 0, 0, 0.5], ["In", "2d", 0, 0.5, 0.75]], "relaxed_in": "r²SCAN", "starting_structure": "a calculated one from the Alexandria database"}, "ground_state": {"method": "r²SCAN", "program": "our DFT code", "energy_above_hull_meV_per_atom": 63, "magnetic_order": "none"}, "notes_on_the_results": {"notes": ["Within 1.5 eV of the Fermi level the density of states, per eV and atom and averaged over about 0.1 eV, is highest (0.63) at −1.25 eV. Within 1.5 eV of the Fermi level it is lowest (0.19) at +1.30 eV.", "The remaining notes are on the crystal's structure and ground state.", "The crystal lies 63 meV per atom above another structure of this formula, one from OQMD in space group P6_3/mmc."]}, "run_times": {"this_property": ["Our DFT code, r²SCAN single point with density of states (4 atoms, 10×10×10 k-mesh, 18×18×18 k-mesh for the density of states): 50 s on 4 vCPUs (Intel Xeon)."]}}